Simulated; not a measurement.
{"formula": "InV6Se8", "space_group": "P-1", "property": "altermagnetism and spin splitting", "method": {"name": "r²SCAN", "program": "dft", "known_error": "Its classing of a given order agreed with a second analysis for all 137 antiferromagnets in our tests, so it is as sure as the calculated order and structure."}, "notes": ["These values belong to the calculated collinear order, which may well not be the real one, and another order would have others.", "The remaining notes are on the crystal's structure and ground state.", "A non-collinear magnetic order, of which none was calculated, may be lower.", "r²SCAN can choose the wrong magnetic order, or give one to a crystal that really has none."], "caution": "The crystal's structure or ground state is in some doubt; see the notes after the results.", "values": {"is_altermagnet": false, "largest_spin_moment_within_a_sphere_μB": 2.01}, "structure": {"cell": {"a": 3.666, "b": 9.735, "c": 9.784, "alpha": 119.62, "beta": 90.22, "gamma": 90.6}, "sites": [["In", "1a", 0, 0, 0], ["V", "2i", 0.2392, 0.49, 0.3609], ["V", "2i", 0.243, 0.6373, 0.124], ["V", "2i", 0.2586, 0.8734, 0.5162], ["Se", "2i", 0.2468, 0.9518, 0.3018], ["Se", "2i", 0.2515, 0.3472, 0.0471], ["Se", "2i", 0.2536, 0.3317, 0.6671], ["Se", "2i", 0.2563, 0.6968, 0.6523]], "relaxed_in": "r²SCAN", "starting_structure": "a calculated one, made by putting other elements into a structure from the Materials Project or the Crystallography Open Database and relaxing it with the learned potential PET-OMat"}, "ground_state": {"method": "r²SCAN", "program": "dft", "energy_above_hull_meV_per_atom": 53, "magnetic_order": "antiferromagnetic"}, "notes_on_the_results": {"notes": ["In the calculated order, spins are parallel out to 3.17 Å, and opposed in all of the V2–V2 pairs at 3.21 Å and in all of the V1–V1 pairs at 3.25 Å. An element's sites are numbered as they come in the structure. The real crystal's pattern can be another.", "It isn't an altermagnet, since a translation takes one spin's atoms to the other's, which makes the two spins' bands the same at every k-point. None of the orders that were searched is one.", "The remaining notes are on the crystal's structure and ground state.", "The crystal's relaxation began in space group P-6 with 15 atoms in the primitive cell, and didn't keep that symmetry.", "Calculated moments can open a gap as narrow as this crystal's in one that is really a metal, as r²SCAN's do in TaSe₂, though a real gap may also be wider."]}}